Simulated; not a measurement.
{"formula": "HfNiB4", "space_group": "Pbam", "property": "Bader charges", "method": {"name": "r²SCAN, with Bader's analysis of the density", "program": "our DFT code", "known_error": "In our tests on over 100 crystals, our DFT code's and VASP's mean charges of an element differed by 0.01 e in the median, and by about 0.3 e at most, in perchlorates, where our DFT code's match a calculation with all the electrons."}, "notes": ["Sites are numbered by element in the order of the structure's list, and are given only where an element's atoms differ by 0.05 e or more.", "A Bader charge is not an oxidation state: in a salt it's usually smaller, and in an alloy it also counts how the atoms share the space.", "Our own script averages the atoms' charges, and gives any maximum of the density on a bond between two like atoms of a non-metal or metalloid to those atoms.", "Electrons between the atoms, as in an electride, count as an atom's unless the density has a maximum there.", "The values leave out spin–orbit coupling."], "values": {"mean_charges_e": {"Hf": 1.94, "Ni": 0.23, "B": -0.54}, "charges_of_unlike_sites_e": {"B1": -0.54, "B2": -0.58, "B3": -0.49, "B4": -0.56}, "mean_basin_volumes_Å3": {"Hf": 11.3, "Ni": 9.2, "B": 7.9}}, "structure": {"cell": {"a": 5.757, "b": 11.171, "c": 3.252}, "sites": [["Hf", "4g", 0.1256, 0.1517, 0], ["Ni", "4g", 0.1336, 0.4114, 0], ["B", "4h", 0.0264, 0.6943, 0.5], ["B", "4h", 0.117, 0.5489, 0.5], ["B", "4h", 0.133, 0.9682, 0.5], ["B", "4h", 0.2109, 0.8132, 0.5]], "relaxed_in": "r²SCAN", "starting_structure": "a calculated one from the Alexandria database"}, "ground_state": {"method": "r²SCAN", "program": "our DFT code", "energy_above_hull_meV_per_atom": 49, "magnetic_order": "none"}, "run_times": {"this_property": ["Our DFT code, r²SCAN single point with Bader charges (24 atoms, 396 k-points): 36 s on 16 vCPUs (Intel Xeon)."]}}